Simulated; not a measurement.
{"formula": "KY3F10", "space_group": "Fm-3m", "property": "orbital make-up of the electronic states", "method": {"name": "r²SCAN, with Löwdin's projections of the states", "program": "our DFT code", "known_error": "In our tests on 61 crystals, our DFT code and VASP agreed within 0.05 eV on a centre and 1 point on a share nine times in ten, but another choice of orbitals often changes a share by 10 to 60% of itself, and typically moves a centre by 0.1 eV, or by 0.3 for an early metal's d and 0.7 for a metal's p."}, "notes": ["Our DFT code projects the states on free atoms' orbitals, made orthogonal by Löwdin's method, and our own script averages over energy, so counts and shares are approximate.", "A shell's centre is the mean energy of the middle 80% of its filled states, over all its element's atoms, and its marks are the means around their 10% and 90% points. Its count includes its share of the bonds, so a formally empty shell has one too.", "What a shell has below the lowest energy that is counted, as in the 2s bands of N, O and F, is left out, so its count can be short.", "Energies are from the valence-band top, and states are counted down to −12 eV, or −17 for K 3p. A shell may have gaps between its marks, so its centre is a mean and needn't be a level. Weight in a distant band can pull a mark far out, and the centre too.", "The shares of the highest filled and the lowest empty state are means over any states that are degenerate with them. Those within 0.3 eV can differ, since a flatter band nearby can outweigh that state.", "The rest of the states lies in shells that aren't named, such as most elements' outer s, or in no orbital, as between the atoms. At the lowest empty state it is so large that the named shells are a poor description. Most metals' empty p shells aren't projected on, so their neighbours' counts and shares take in part of that weight.", "The d shell of Y is wide enough to take in part of the neighbours' states, so its weight in the filled states can be too high.", "The remaining notes are on the crystal's structure and ground state.", "The gap of a halide in r²SCAN is typically 25 to 35% too narrow, by our tests."], "structure": {"cell": {"a": 11.54}, "sites": [["K", "8c", 0.25, 0.25, 0.25], ["Y", "24e", 0.2599, 0, 0], ["F", "32f", 0.3879, 0.3879, 0.3879], ["F", "48h", 0, 0.1659, 0.1659]], "relaxed_in": "r²SCAN", "starting_structure": "a measured one from the Crystallography Open Database"}, "values": {"filled_shells": {"K 3p": {"electrons_per_atom": 6.0, "centre_eV": -9.28, "lower_mark_eV": -9.3, "upper_mark_eV": -9.3}, "Y 4d": {"electrons_per_atom": 0.9, "centre_eV": -2.19, "lower_mark_eV": -3.0, "upper_mark_eV": -1.1}, "F 2p": {"electrons_per_atom": 5.6, "centre_eV": -1.37, "lower_mark_eV": -2.7, "upper_mark_eV": -0.2}}, "shares_within_0.3_eV_of_the_valence_band_top_percent": {"F 2p": 98, "Y 4d": 1, "the rest": 1}, "shares_within_0.3_eV_of_the_conduction_band_bottom_percent": {"Y 4d": 56, "F 2p": 13, "the rest": 31}, "shares_of_the_highest_filled_state_percent": {"F 2p": 100}, "shares_of_the_lowest_empty_state_percent": {"Y 4d": 43, "F 2p": 11, "the rest": 46}}, "ground_state": {"method": "r²SCAN", "program": "our DFT code", "energy_above_hull_meV_per_atom": 0, "magnetic_order": "none"}, "notes_on_the_results": {"notes": ["The highest energy at which K 3p holds most of the states is −9.26 eV, and the next band begins 6.00 eV above that."]}, "run_times": {"this_property": ["Our DFT code, r²SCAN single point with density of states (28 atoms, 4×4×4 k-mesh, 9×9×9 k-mesh for the density of states): 21 s on 16 vCPUs (AMD EPYC)."]}}